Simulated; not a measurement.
{"formula": "Li9Mg3(PO4)4F3", "space_group": "P6_3", "property": "band gap", "method": {"name": "HSE06, without phonons or spin–orbit coupling, but for the values that name the coupling", "program": "dft"}, "values": {"band_gap_eV": 7.68, "gap_type": "indirect, but nearly direct", "valence_top_at": "K", "conduction_bottom_at": "Γ", "least_direct_gap_eV": 7.69, "least_direct_gap_at": "Γ", "band_gap_with_spin_orbit_eV": 7.68}, "structure": {"cell": {"a": 12.597, "c": 5.005}, "sites": [["Li", "6c", 0.0819, 0.168, 0], ["Li", "6c", 0.0872, 0.419, 0.0858], ["Li", "6c", 0.1752, 0.5649, 0.5507], ["Mg", "6c", 0.0664, 0.6406, 0.0839], ["P", "2b", "1/3", "2/3", 0.0582], ["P", "6c", 0.1524, 0.8337, 0.5979], ["O", "2b", "1/3", "2/3", 0.7485], ["O", "6c", 0.0711, 0.7154, 0.4445], ["O", "6c", 0.0846, 0.1773, 0.5988], ["O", "6c", 0.0992, 0.3803, 0.4708], ["O", "6c", 0.1648, 0.8057, 0.895], ["O", "6c", 0.2019, 0.6039, 0.1682], ["F", "6c", 0.0409, 0.5241, 0.7749]], "relaxed_in": "r²SCAN", "starting_structure": "a calculated one from the Materials Project"}, "ground_state": {"method": "r²SCAN", "program": "dft", "energy_above_hull_meV_per_atom": 8, "band_gap_eV": 6.55, "magnetic_order": "none"}, "notes_on_the_results": {"notes": ["Spin–orbit coupling doesn't change the gap in r²SCAN on this structure, and so is taken not to change HSE06's."], "on_the_method": {"known_error": "In our tests on 19 crystals other than halides to which it gave over 6 eV, HSE06 missed the measured gap, mostly an edge of absorption, by 0.65 eV on average, and was usually too narrow."}}, "run_times": {"this_property": ["HSE06 single point with band energies (70 atoms, 16 k-points, bands at 2 k-points): 83 s on 32 vCPUs (AMD EPYC).", "r²SCAN+SOC single point with band energies (70 atoms, 20 k-points, with a search for the band edges over many further k-points): 3.6 min on 16 vCPUs (AMD EPYC).", "Together these used 1.7 vCPU-hours.", "Of these, the runs added for a study of the band edges with spin–orbit coupling (methods run: r²SCAN+SOC) used 57 vCPU-minutes.", "A calculation may also rest on runs that weren't added for it."]}}